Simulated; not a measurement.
{"formula": "La2Rh8As", "space_group": "Amm2", "property": "optical response and colour of a metal", "method": {"name": "r²SCAN", "program": "dft", "known_error": "In our tests on 21 metals, its reflectance near 633 nm missed the measured one by 4 percentage points in the median, but by 19 to 28 in copper, TiN and AuAl₂, and in an earlier test by 38 in VN."}, "notes": ["The spectrum is that of independent particles, without local fields or spin–orbit coupling. The free electrons' damping isn't calculated, but taken as 0.1 eV. The transitions between bands are smeared by 0.1 eV, and their lifetimes, which would smooth peaks and dips, are left out.", "A reflectance is a flat surface's at normal incidence, and the colour is that of its mirror reflection in daylight. They and ε are means over polarisations. The film is free-standing and has that mean ε, and the sunlight is AM1.5G. The sphere is far smaller than the wavelength, and a value for a range is a mean over photon energy.", "r²SCAN misplaces the f levels of La, so the transitions from or to them are unreliable.", "The lowest plasmon is taken as the first energy at which ε₁ rises through zero with an ε₂ under 2, or under 5 if that zero is sharp. The strongest peak of energy loss can lie far higher. Over 8 eV ε₁ often grazes zero, so the plasmon can be many eV wide, and another zero could have counted. Its energy hasn't been tested against measurement."], "values": {"unscreened_plasma_energy_of_free_electrons_eV": 3.18, "least_unscreened_plasma_energy_over_polarisations_eV": 2.97, "polarisation_of_plasmon_and_onset": "along c", "lowest_plasmon_eV": 10.22, "interband_onset_eV": null, "reflectance_percent": {"450 nm": 57, "550 nm": 60, "633 nm": 65, "650 nm": 66}, "permittivity_at_633_nm": {"ε1": -10, "ε2": 23}, "interband_ε2": {"0.5 eV": 123, "0.75 eV": 73, "1 eV": 54, "1.25 eV": 38, "1.5 eV": 33, "2 eV": 22, "3 eV": 14, "5 eV": 7.2}, "plasmonic_quality_−ε1/ε2_at_633_nm": 0.45, "colour_CIELAB": {"L*": 82, "a*": 2, "b*": 4, "C*": 4}, "sunlight_absorbed_by_an_opaque_piece_percent": 33, "daylight_through_a_10_nm_film_percent": 22, "width_of_hyperbolic_range_eV": 0.0, "absorption_of_a_small_sphere_in_water_um2_per_um3": {"400 to 700 nm": 15, "700 to 1350 nm": 3.7}, "mean_interband_ε2_from_800_to_2500_nm": 58}, "structure": {"cell": {"a": 4.227, "b": 17.446, "c": 5.299}, "sites": [["La", "4d", 0, 0.1205, 0], ["Rh", "2a", 0, 0, 0.4923], ["Rh", "2b", 0.5, 0, 0.1701], ["Rh", "4d", 0, 0.2051, 0.4969], ["Rh", "4e", 0.5, 0.1172, 0.4888], ["Rh", "4e", 0.5, 0.2469, 0.75], ["As", "2b", 0.5, 0, 0.7294]], "relaxed_in": "r²SCAN", "starting_structure": "a calculated one, made by putting other elements into a structure from the Materials Project or the Crystallography Open Database and relaxing it with the learned potential PET-OMat"}, "ground_state": {"method": "r²SCAN", "program": "dft", "energy_above_hull_meV_per_atom": 31, "magnetic_order": "none"}, "notes_on_the_results": {"notes": ["The free electrons' plasma energy is 3.18 eV (3.0 along a, 3.1 along b and 3.5 along c). The plasmon is given for light polarised along c, where the crystal conducts best. With the transitions between bands, the lowest plasmon lies at 10.22 eV, where that polarisation's ε₁ rises through zero and ε₂, with the free electrons' part, is 1.7.", "For light polarised along c, the ε₂ of the transitions between bands is already over 1 at 0.3 eV, the lowest energy that is looked at, so no onset is given. A clear window, in which it stays under 1 just above the plasmon, is looked for only where the plasmon lies under 5 eV.", "At 633 nm, depending on the polarisation, it reflects 69% along a, 63% along b and 64% along c, a contrast of 6 points.", "The absorption of a small sphere of it in water has no strong, clear peak between 0.5 and 5 eV, but rises to 75 μm² per μm³ by 5 eV. The sphere's plasmon needs ε₁ near −3.5 and a small ε₂."]}, "run_times": {"this_property": ["r²SCAN single point with independent-particle optics (11 atoms, 320 k-points, 160-point k-mesh for the optics, 210 bands, k·p interpolation between the k-points): 1.8 min on 4 vCPUs (AMD EPYC)."]}}